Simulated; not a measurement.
{"material": "amorphous SiO₂/largely crystalline HfO₂ with an oxide layer of 75% Ce and 25% Eu", "family": "dipole layers between amorphous silica and largely crystalline hafnia", "design": {"dopant": "Eu", "codopant": "Ce", "share": 75}, "added_cations_1e14_per_cm2": {"Ce": 5.44, "Eu": 1.81}, "method": "Learned potentials made this structure. NEP89 quenched the two films, and PET-MAD relaxed them, and then, with every mass set to 25 u, melted the middle of the stack at 5000 K, held it at 3200 K for 4.5 ps, cooled it to 1400 K in 9 ps and then to 100 K, and relaxed it. r²SCAN in VASP at 420 eV (PAW, Γ point, dipole correction) then relaxed it for up to 12 steps, towards 0.12 eV/Å. Atoms tagged 0 stayed where the potentials put them, and those tagged 2 moved as one body. A threshold shift is the vacuum step of a blank, which is the same stack with a layer of HfO₂, less this stack's. The learned potential is poor for open 4f shells, so it melted Y in place of Eu, and only the DFT relaxation tells the two apart. There Eu is trivalent, with its 4f electrons held in the core, so their levels are left out of the gap. Our DFT code has no PAW file of Eu, Gd or Yb with 4f in the core, so VASP calculated these cells. The undoped ones are our DFT code's.", "check_against_measurements": "This method missed its check: for six elements, differences between mean shifts were 0.32 V off, where 0.25 was allowed and predicting no change gives 0.44. That supports a large change's direction, and not its size. The other quantities are unchecked. No measured shift was compared for Ce. No measured shift was compared for Eu.", "limits": "There is no silicon channel, gate metal or fixed charge, and the layer was put at the interface by hand. The potentials have no explicit long-range electrostatics. PET-MAD's energies favour large dipoles more than r²SCAN's do, so it probably exaggerates differences between layers. The slab's free faces can set its gap. The melt's height is fixed by an assumed volume for each oxide, which the added thickness mostly repeats.", "note": "This is one small glass. Its step scatters from glass to glass by 0.6 to 1.2 V, depending on the layer, so only the mean of many is a prediction. A state's shares are of its weight inside VASP's PAW spheres, and another division would give other shares.", "zero_of_the_shifts": "The blank only adds HfO₂ to HfO₂, which should shift nothing, yet its vacuum step lies 0.26 ± 0.05 V from that of the stack with no layer, for an unknown cause. So the zero of these shifts is unsure by about that much, and those from the blank were mostly more negative than the measured ones.", "threshold_shift_of_all_cells_V": {"mean": -0.483, "standard_error": 0.062, "cells": 123, "mean_from_the_stack_with_no_layer": -0.203}, "r2SCAN": {"vacuum_step_hafnia_less_silica_eV": -1.386, "slab_gap_eV": 1.116, "highest_filled_state_shares": {"O": 0.97, "Si": 0.01, "Hf": 0.0, "Ce": 0.01, "Eu": 0.0}, "lowest_empty_state_shares": {"O": 0.02, "Si": 0.0, "Hf": 0.0, "Ce": 0.98, "Eu": 0.0}, "threshold_shift_V": -0.163, "largest_force_left_eV_per_angstrom": 0.199, "dopants": {"Ce": {"effective_coordination_number": 5.61, "oxygen_bond_angstrom": 2.269, "share_of_its_oxygens_on_Si": 0.31, "share_of_its_oxygens_on_Hf": 0.66}, "Eu": {"effective_coordination_number": 4.9, "oxygen_bond_angstrom": 2.275, "share_of_its_oxygens_on_Si": 0.73, "share_of_its_oxygens_on_Hf": 0.27}}, "Si_O_Si_bridges": 43, "oxygens_on_one_Si": 11, "O_O_bonds": 0}, "structure_from_the_learned_potentials": {"cell_angstrom": [10.5, 10.5, 30.0], "elements": "O O Si O O O O O O O Si O O O Si Si O O Si Si O O Si Si O O Si O Si Si O Si Si Si Si Si O Si Si O Si O Si O O O O O Si O O O O O O Si O O O O O O O Si O O Si O O O O O Hf O O Hf O O O O O Hf Hf Hf O Hf O O O O Hf O O O Hf O O Hf Hf O O O O O O O Hf O O O Hf Hf Hf O O O O O O O O Hf O O O Hf Hf Hf O Hf O Hf O O Hf O O O O Hf Hf Hf O O Ce O Eu O Ce Ce Ce O O O O O O O O O O Ce O O Ce O Eu", "tags": "01011101001011010000100101111100011100000000010100001111011111011111100021121221221111222221221111221121121221112112212122112112122221121122122111111111111111111111111", "positions_angstrom": [[8.918, 8.432, 8.61], [3.47, 0.474, 12.398], [9.775, 1.052, 7.376], [8.092, 10.021, 10.487], [6.776, 7.044, 15.189], [5.58, 10.098, 10.998], [4.837, 8.443, 8.208], [9.558, 7.748, 11.043], [6.283, 1.078, 8.823], [0.777, 1.049, 6.788], [5.698, 6.404, 14.116], [5.702, 6.305, 5.779], [0.259, 9.865, 10.372], [5.015, 6.823, 10.202], [7.134, 6.383, 6.651], [2.038, 0.462, 13.268], [3.78, 4.45, 5.524], [2.109, 9.531, 5.664], [1.842, 8.138, 6.505], [5.511, 2.351, 8.178], [1.634, 1.98, 17.146], [2.535, 3.349, 7.478], [4.111, 5.93, 6.175], [9.148, 3.828, 10.733], [6.579, 3.515, 7.955], [2.049, 9.672, 14.214], [0.495, 1.074, 10.297], [3.819, 5.557, 11.971], [6.386, 8.119, 16.389], [9.377, 9.036, 10.071], [4.159, 5.885, 7.799], [8.142, 3.76, 7.677], [2.794, 3.078, 9.047], [1.357, 3.343, 14.021], [2.325, 5.083, 11.504], [10.314, 6.493, 11.745], [8.94, 2.442, 7.076], [2.239, 0.499, 6.362], [9.228, 8.556, 7.019], [8.087, 7.658, 6.25], [5.133, 6.892, 8.642], [8.111, 5.044, 6.652], [3.501, 2.99, 6.213], [4.367, 2.756, 9.246], [4.866, 2.257, 6.703], [1.972, 1.836, 14.174], [2.849, 6.98, 5.856], [8.264, 3.765, 12.145], [3.508, 9.333, 8.537], [3.264, 0.193, 7.643], [6.653, 6.576, 8.194], [2.259, 8.384, 8.074], [5.922, 7.111, 12.65], [10.057, 5.129, 10.898], [1.464, 6.47, 11.578], [4.052, 9.829, 11.417], [0.204, 7.961, 6.562], [2.443, 4.354, 10.041], [7.053, 1.769, 11.25], [4.168, 6.549, 14.52], [3.799, 8.346, 12.027], [1.796, 4.078, 15.42], [8.663, 4.085, 9.188], [6.761, 0.492, 10.32], [3.254, 9.815, 10.023], [9.997, 2.404, 10.92], [4.604, 6.968, 11.74], [1.831, 1.857, 9.667], [1.82, 4.024, 12.635], [9.102, 10.183, 6.767], [2.8, 1.732, 5.431], [9.939, 0.973, 8.996], [10.402, 8.072, 24.142], [5.147, 10.49, 20.902], [8.718, 5.225, 20.83], [6.902, 2.824, 24.145], [3.573, 2.541, 18.751], [1.655, 4.117, 24.517], [3.402, 1.349, 22.755], [6.967, 5.056, 18.794], [10.4, 9.323, 22.559], [3.402, 2.823, 24.143], [5.192, 1.271, 19.195], [10.403, 9.084, 20.38], [5.21, 4.56, 16.889], [6.956, 3.602, 17.096], [8.652, 1.678, 24.569], [3.402, 6.6, 22.757], [6.903, 6.599, 22.757], [8.65, 9.367, 24.517], [8.652, 5.487, 23.044], [8.674, 10.491, 20.926], [10.403, 6.601, 22.753], [1.651, 1.676, 24.567], [8.681, 1.281, 19.248], [5.141, 5.211, 20.823], [3.431, 0.033, 18.943], [10.464, 3.912, 20.474], [3.402, 8.073, 24.144], [5.152, 1.677, 24.568], [7.324, 3.03, 15.114], [8.703, 4.741, 16.625], [10.401, 1.35, 22.756], [5.162, 2.677, 20.684], [5.324, 7.997, 20.286], [5.152, 6.927, 24.569], [3.421, 3.906, 20.421], [6.901, 9.322, 22.56], [10.401, 4.074, 22.562], [7.048, 7.562, 17.789], [6.908, 9.202, 20.478], [7.308, 0.942, 15.663], [6.903, 8.072, 24.144], [1.635, 5.213, 20.901], [1.612, 7.974, 20.539], [5.148, 4.118, 24.517], [8.648, 4.119, 24.519], [8.664, 2.706, 20.706], [6.902, 1.35, 22.757], [10.4, 7.758, 18.718], [8.654, 6.926, 24.569], [5.152, 0.236, 23.044], [0.106, 5.052, 18.721], [1.681, 10.467, 20.879], [3.402, 4.073, 22.559], [1.703, 1.253, 19.144], [6.905, 3.892, 20.506], [1.651, 0.237, 23.042], [1.722, 2.685, 20.572], [5.152, 5.487, 23.045], [5.151, 9.367, 24.517], [8.65, 0.238, 23.044], [6.902, 4.072, 22.561], [0.853, 0.836, 12.137], [3.39, 9.094, 20.395], [1.65, 9.367, 24.515], [8.522, 7.999, 20.368], [8.552, 1.862, 17.137], [3.402, 9.321, 22.56], [10.402, 2.823, 24.145], [1.647, 6.591, 18.853], [1.651, 5.487, 23.045], [1.651, 6.927, 24.569], [10.425, 0.047, 18.975], [3.644, 3.085, 16.452], [4.391, 2.901, 14.443], [2.875, 7.941, 15.479], [3.336, 7.76, 18.847], [10.466, 3.299, 16.823], [8.764, 6.439, 18.747], [8.97, 1.403, 12.846], [5.632, 1.792, 16.912], [9.824, 6.322, 13.256], [6.936, 0.028, 18.966], [6.325, 4.944, 13.806], [1.762, 6.864, 16.905], [10.217, 3.278, 14.21], [4.803, 8.021, 16.69], [10.369, 2.528, 18.914], [3.218, 5.14, 18.799], [6.915, 9.57, 16.041], [5.01, 6.467, 18.63], [9.091, 0.624, 14.634], [6.68, 1.016, 13.733], [5.856, 2.861, 13.096], [6.914, 2.568, 18.927], [8.55, 4.914, 14.193]]}, "structure_after_r2SCAN": {"cell_angstrom": [10.5, 10.5, 30.0], "elements": "O O Si O O O O O O O Si O O O Si Si O O Si Si O O Si Si O O Si O Si Si O Si Si Si Si Si O Si Si O Si O Si O O O O O Si O O O O O O Si O O O O O O O Si O O Si O O O O O Hf O O Hf O O O O O Hf Hf Hf O Hf O O O O Hf O O O Hf O O Hf Hf O O O O O O O Hf O O O Hf Hf Hf O O O O O O O O Hf O O O Hf Hf Hf O Hf O Hf O O Hf O O O O Hf Hf Hf O O Ce O Eu O Ce Ce Ce O O O O O O O O O O Ce O O Ce O Eu", "tags": "01011101001011010000100101111100011100000000010100001111011111011111100021121221221111222221221111221121121221112112212122112112122221121122122111111111111111111111111", "positions_angstrom": [[8.918, 8.432, 8.61], [3.542, 0.526, 12.343], [9.775, 1.052, 7.376], [8.14, 10.062, 10.46], [6.998, 6.997, 15.065], [5.648, 10.119, 11.006], [4.837, 8.443, 8.208], [9.58, 7.776, 11.017], [6.283, 1.078, 8.823], [0.777, 1.049, 6.788], [5.828, 6.372, 14.067], [5.702, 6.305, 5.779], [0.301, 9.87, 10.337], [5.034, 6.854, 10.203], [7.134, 6.383, 6.651], [2.116, 0.515, 13.202], [3.78, 4.45, 5.524], [2.109, 9.531, 5.664], [1.842, 8.138, 6.505], [5.511, 2.351, 8.178], [1.958, 2.07, 17.032], [2.535, 3.349, 7.478], [4.111, 5.93, 6.175], [9.207, 3.851, 10.705], [6.579, 3.515, 7.955], [2.118, 9.743, 14.158], [0.534, 1.074, 10.263], [3.86, 5.595, 11.963], [6.694, 8.145, 16.237], [9.402, 9.062, 10.047], [4.159, 5.885, 7.799], [8.142, 3.76, 7.677], [2.794, 3.078, 9.047], [1.491, 3.423, 13.934], [2.39, 5.149, 11.417], [10.408, 6.551, 11.668], [8.94, 2.442, 7.076], [2.239, 0.499, 6.362], [9.228, 8.556, 7.019], [8.087, 7.658, 6.25], [5.133, 6.892, 8.642], [8.111, 5.044, 6.652], [3.501, 2.99, 6.213], [4.367, 2.756, 9.246], [4.866, 2.257, 6.703], [2.057, 1.909, 14.053], [2.849, 6.98, 5.856], [8.359, 3.758, 12.138], [3.508, 9.333, 8.537], [3.264, 0.193, 7.643], [6.653, 6.576, 8.194], [2.259, 8.384, 8.074], [6.022, 7.092, 12.609], [10.094, 5.168, 10.867], [1.54, 6.538, 11.416], [4.122, 9.84, 11.412], [0.204, 7.961, 6.562], [2.478, 4.39, 9.983], [7.079, 1.822, 11.2], [4.317, 6.484, 14.524], [3.905, 8.383, 12.098], [1.995, 4.142, 15.317], [8.663, 4.085, 9.188], [6.807, 0.516, 10.302], [3.295, 9.781, 10.04], [10.073, 2.44, 10.883], [4.667, 6.992, 11.745], [1.866, 1.85, 9.654], [1.873, 4.084, 12.529], [9.102, 10.183, 6.767], [2.8, 1.732, 5.431], [9.939, 0.973, 8.996], [10.756, 8.19, 23.96], [5.502, 10.597, 20.729], [9.063, 5.335, 20.657], [7.256, 2.942, 23.962], [3.901, 2.607, 18.62], [2.009, 4.235, 24.334], [3.756, 1.466, 22.572], [7.291, 5.117, 18.651], [10.755, 9.441, 22.376], [3.756, 2.94, 23.96], [5.528, 1.352, 19.035], [10.74, 9.172, 20.224], [5.539, 4.623, 16.768], [7.252, 3.641, 17.011], [9.006, 1.796, 24.386], [3.756, 6.717, 22.574], [7.257, 6.716, 22.574], [9.005, 9.485, 24.334], [9.007, 5.604, 22.861], [9.012, 10.59, 20.76], [10.757, 6.719, 22.57], [2.005, 1.794, 24.384], [9.018, 1.366, 19.127], [5.478, 5.318, 20.645], [3.764, 0.114, 18.782], [10.802, 3.992, 20.316], [3.756, 8.19, 23.961], [5.506, 1.794, 24.386], [7.548, 3.042, 15.03], [8.969, 4.776, 16.533], [10.756, 1.468, 22.574], [5.493, 2.783, 20.519], [5.668, 8.113, 20.103], [5.507, 7.044, 24.386], [3.767, 3.982, 20.265], [7.255, 9.44, 22.378], [10.755, 4.191, 22.38], [7.376, 7.594, 17.62], [7.242, 9.307, 20.319], [7.585, 0.971, 15.623], [7.258, 8.189, 23.961], [1.973, 5.325, 20.721], [1.963, 8.095, 20.409], [5.502, 4.235, 24.335], [9.003, 4.236, 24.336], [9.008, 2.815, 20.56], [7.256, 1.467, 22.574], [10.747, 7.81, 18.639], [9.009, 7.044, 24.386], [5.506, 0.354, 22.861], [0.435, 5.097, 18.561], [2.028, 10.579, 20.711], [3.756, 4.19, 22.376], [2.035, 1.337, 19.014], [7.236, 3.981, 20.357], [2.005, 0.355, 22.859], [2.061, 2.798, 20.407], [5.506, 5.605, 22.862], [5.506, 9.484, 24.334], [9.005, 0.356, 22.861], [7.256, 4.189, 22.378], [0.91, 0.854, 12.077], [3.739, 9.186, 20.23], [2.004, 9.485, 24.332], [8.843, 8.109, 20.188], [8.852, 1.947, 17.039], [3.756, 9.439, 22.377], [10.756, 2.94, 23.962], [1.98, 6.654, 18.772], [2.005, 5.605, 22.862], [2.005, 7.044, 24.386], [10.765, 0.122, 18.818], [3.898, 3.226, 16.374], [4.573, 2.749, 14.43], [3.097, 8.051, 15.425], [3.658, 7.821, 18.717], [10.733, 3.36, 16.715], [9.093, 6.504, 18.617], [9.178, 1.474, 12.848], [5.961, 1.832, 16.855], [10.034, 6.413, 13.215], [7.288, 0.109, 18.79], [6.41, 4.905, 13.734], [2.016, 6.896, 16.824], [10.362, 3.359, 14.162], [5.116, 8.124, 16.561], [10.698, 2.582, 18.79], [3.547, 5.19, 18.633], [7.268, 9.562, 15.828], [5.342, 6.534, 18.491], [9.384, 0.727, 14.648], [6.999, 1.015, 13.692], [6.047, 2.838, 13.025], [7.258, 2.632, 18.831], [8.686, 5.04, 14.164]]}, "run_times": ["melt and quench of 2 cells with the learned potential PET-MAD, 64 runs (167 atoms): 2,068 to 5,262 s each on 4 vCPUs (AMD EPYC, Intel Xeon).", "r²SCAN relaxation in VASP, 128 runs (167 atoms): 1,281 to 13,931 s each on 16 vCPUs (AMD EPYC, Intel Xeon).", "HSE06 single point in VASP, 4 runs (167 atoms): 1,666 to 3,541 s each on 16 vCPUs (AMD EPYC, Intel Xeon)."]}